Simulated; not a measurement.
{"material": "amorphous SiO₂/largely crystalline HfO₂ with an oxide layer of 75% Mo and 25% Dy", "family": "dipole layers between amorphous silica and largely crystalline hafnia", "design": {"dopant": "Mo", "codopant": "Dy", "share": 25}, "added_cations_1e14_per_cm2": {"Dy": 1.81, "Mo": 5.44}, "method": "Learned potentials made this structure. NEP89 quenched the two films, and PET-MAD relaxed them, and then, with every mass set to 25 u, melted the middle of the stack at 5000 K, held it at 3200 K for 4.5 ps, cooled it to 1400 K in 9 ps and then to 100 K, and relaxed it. r²SCAN in our DFT code at 500 eV (PAW, Γ point, dipole correction) then relaxed it for up to 12 steps, towards 0.12 eV/Å. Atoms tagged 0 stayed where the potentials put them, and those tagged 2 moved as one body. The undoped stacks' and crystalline oxides' values were calculated beforehand in our DFT code, with the same PAW files. A threshold shift is the vacuum step of a blank, which is the same stack with a layer of HfO₂, less this stack's. The learned potential is poor for open 4f shells, so it melted Y in place of Dy, and only the DFT relaxation tells the two apart. There Dy is trivalent, with its 4f electrons held in the core, so their levels are left out of the gap.", "check_against_measurements": "This method missed its check: for six elements, differences between mean shifts were 0.32 V off, where 0.25 was allowed and predicting no change gives 0.44. That supports a large change's direction, and not its size. The other quantities are unchecked. Measured with Dy alone, in other stacks: about −0.25 V from a 1 nm cap, of which an unknown share reached the interface (Van Elshocht et al., Journal of Vacuum Science and Technology B 27, 209, 2009). No measured shift was compared for Mo.", "limits": "There is no silicon channel, gate metal or fixed charge, and the layer was put at the interface by hand. The potentials have no explicit long-range electrostatics. PET-MAD's energies favour large dipoles more than r²SCAN's do, so it probably exaggerates differences between layers. The slab's free faces can set its gap. The melt's height is fixed by an assumed volume for each oxide, which the added thickness mostly repeats.", "note": "This is one small glass. Its step scatters from glass to glass by 0.6 to 1.2 V, depending on the layer, so only the mean of many is a prediction. A state's shares are as our DFT code divides it among the atoms, and another division would give other shares.", "caution": "Some of these results are doubtful; see the notes after them.", "zero_of_the_shifts": "The blank only adds HfO₂ to HfO₂, which should shift nothing, yet its vacuum step lies 0.26 ± 0.05 V from that of the stack with no layer, for an unknown cause. So the zero of these shifts is unsure by about that much, and those from the blank were mostly more negative than the measured ones. This layer's mean shift is negative from the blank and positive from the stack with no layer, so the calculation doesn't show which way it moves a threshold.", "threshold_shift_of_all_cells_V": {"mean": -0.153, "standard_error": 0.077, "cells": 123, "mean_from_the_stack_with_no_layer": 0.105}, "r2SCAN": {"vacuum_step_hafnia_less_silica_eV": -1.481, "slab_gap_eV": 2.83, "highest_filled_state_shares": {"Si": 0.0, "O": 0.96, "Hf": 0.04, "Mo": 0.0, "Dy": 0.0}, "lowest_empty_state_shares": {"Si": 0.0, "O": 0.38, "Hf": 0.05, "Mo": 0.56, "Dy": 0.0}, "threshold_shift_V": -0.436, "largest_force_left_eV_per_angstrom": 0.204, "dopants": {"Dy": {"effective_coordination_number": 7.4, "oxygen_bond_angstrom": 2.343, "share_of_its_oxygens_on_Si": 0.0, "share_of_its_oxygens_on_Hf": 0.62}, "Mo": {"effective_coordination_number": 3.88, "oxygen_bond_angstrom": 1.777, "share_of_its_oxygens_on_Si": 0.17, "share_of_its_oxygens_on_Hf": 0.46}}, "Si_O_Si_bridges": 46, "oxygens_on_one_Si": 4, "O_O_bonds": 0}, "structure_from_the_learned_potentials": {"cell_angstrom": [10.5, 10.5, 30.0], "elements": "Si Si O O Si O Si O O O O O Si O O O Si O O O O Si O O Si O O O O O Si O O O O O O Si O O Si O O O Si O O O O O O Si O Si O O O Si O Si Si O Si Si Si Si Si O Si O Si O O O O Hf O Hf O O Hf O O Hf Hf Hf O Hf Hf O Hf O O O O O O O O Hf Hf O O O Hf Hf O Hf O O O O O Hf O O Hf Hf O O O Hf O O O O O Hf O O O Hf Hf O O O O Hf Hf Hf O O O O Mo O O O O Dy O O O Mo O O Mo Mo O O O Mo Mo O O O Dy O O O O O O", "tags": "11101100101010010100111100111001100011101110011100100000011110100000011022212222111112112111122221212221221222112112221111211121112221221121212111111111111111111111111111111", "positions_angstrom": [[8.933, 8.597, 11.143], [8.38, 6.398, 12.865], [9.394, 7.733, 9.835], [8.092, 8.083, 7.579], [0.141, 2.799, 8.91], [3.999, 6.887, 16.102], [3.524, 4.917, 7.604], [3.116, 3.634, 6.66], [9.834, 9.921, 11.263], [4.098, 6.416, 5.113], [2.53, 3.3, 11.259], [0.769, 2.7, 5.684], [10.157, 0.989, 11.284], [2.774, 8.664, 6.083], [2.64, 6.227, 7.246], [7.524, 1.309, 9.595], [5.498, 5.743, 5.745], [10.102, 4.114, 9.824], [1.29, 6.825, 5.157], [4.812, 10.078, 5.677], [5.145, 9.87, 10.102], [3.341, 4.596, 10.743], [9.171, 7.766, 12.511], [3.679, 1.445, 12.726], [6.309, 0.128, 5.871], [5.06, 5.32, 7.251], [2.962, 0.847, 10.316], [2.834, 6.023, 11.423], [3.306, 4.567, 9.145], [6.863, 2.955, 7.314], [2.055, 2.389, 6.64], [5.043, 1.786, 8.956], [10.04, 9.164, 19.316], [10.346, 6.828, 7.498], [1.585, 2.335, 8.198], [8.13, 5.674, 8.592], [1.042, 1.291, 12.094], [7.509, 2.166, 10.982], [6.217, 1.871, 11.913], [6.619, 6.899, 5.689], [8.572, 4.788, 10.009], [10.374, 1.478, 9.767], [5.073, 7.6, 11.46], [3.594, 10.123, 8.112], [2.75, 7.057, 5.852], [6.941, 6.713, 13.551], [4.866, 4.83, 11.357], [7.35, 8.925, 11.056], [6.418, 1.572, 5.112], [9.166, 7.465, 5.257], [7.474, 3.638, 10.301], [3.431, 10.082, 6.505], [10.021, 4.987, 5.746], [7.791, 7.989, 5.972], [2.642, 0.963, 6.142], [6.151, 4.342, 5.138], [6.517, 0.387, 7.456], [5.231, 1.026, 12.896], [8.854, 1.819, 11.837], [4.197, 0.435, 9.358], [2.541, 1.716, 11.608], [9.66, 3.036, 7.667], [4.367, 6.267, 12.033], [9.029, 7.041, 8.418], [10.364, 6.546, 5.887], [6.956, 3.012, 5.681], [6.589, 1.735, 8.341], [8.534, 3.008, 5.284], [9.867, 3.431, 6.092], [8.457, 5.598, 11.434], [5.77, 9.053, 11.329], [7.341, 9.453, 5.418], [6.038, 7.376, 24.882], [8.43, 9.125, 22.875], [3.23, 0.375, 24.83], [5.624, 7.292, 19.37], [5.708, 2.126, 23.071], [9.847, 0.372, 23.36], [6.037, 0.376, 24.882], [3.18, 9.127, 22.873], [4.89, 9.597, 17.111], [3.135, 9.385, 15.935], [1.266, 2.568, 20.215], [0.384, 0.721, 19.681], [5.393, 3.898, 19.123], [7.181, 9.125, 24.46], [2.275, 0.27, 20.226], [6.4, 1.738, 21.068], [4.596, 7.376, 23.356], [9.441, 5.769, 19.108], [0.057, 3.934, 19.196], [6.386, 0.348, 16.765], [4.601, 0.479, 21.322], [5.708, 5.625, 23.07], [3.18, 2.127, 22.873], [0.788, 0.372, 24.886], [3.18, 5.629, 22.873], [9.678, 2.067, 18.633], [8.478, 3.877, 24.834], [8.307, 5.698, 20.742], [1.933, 5.623, 24.46], [6.037, 3.877, 24.884], [0.458, 9.124, 23.072], [3.403, 3.225, 18.782], [7.182, 5.625, 24.461], [1.933, 2.124, 24.46], [0.108, 3.232, 14.649], [7.182, 2.125, 24.461], [0.788, 3.874, 24.888], [3.228, 3.876, 24.829], [8.901, 10.482, 17.172], [4.67, 7.608, 21.139], [8.429, 2.127, 22.876], [2.868, 5.641, 17.238], [6.41, 8.453, 17.884], [3.229, 7.376, 24.832], [9.845, 7.373, 23.361], [4.596, 3.877, 23.356], [9.842, 0.326, 21.282], [9.691, 4.161, 21.061], [4.093, 8.857, 18.843], [0.382, 7.26, 19.364], [0.457, 5.624, 23.074], [7.338, 7.675, 20.429], [5.889, 8.614, 15.4], [9.702, 7.307, 21.198], [0.457, 2.124, 23.076], [3.294, 2.077, 20.514], [1.194, 2.986, 17.462], [7.387, 0.211, 20.207], [0.789, 7.374, 24.885], [1.934, 9.122, 24.46], [9.845, 3.873, 23.361], [7.272, 3.089, 19.922], [8.478, 7.376, 24.835], [8.479, 0.374, 24.833], [1.292, 5.58, 15.72], [3.304, 9.055, 20.732], [4.597, 0.377, 23.358], [8.595, 9.17, 20.762], [5.708, 9.126, 23.07], [4.429, 5.743, 18.51], [8.429, 5.628, 22.876], [1.855, 7.817, 20.465], [5.571, 6.839, 15.017], [6.51, 5.464, 19.823], [1.211, 0.214, 17.711], [5.288, 1.76, 19.382], [3.58, 3.938, 16.242], [10.326, 1.555, 16.234], [8.14, 9.852, 14.606], [9.506, 4.372, 16.843], [6.514, 3.89, 14.442], [7.859, 9.296, 16.182], [1.332, 7.746, 17.442], [8.706, 7.815, 16.314], [1.506, 9.333, 16.584], [2.846, 2.403, 16.866], [6.158, 3.157, 17.209], [6.426, 5.875, 16.092], [0.409, 9.724, 15.324], [6.514, 2.582, 15.489], [10.257, 4.788, 15.33], [8.202, 2.148, 15.682], [4.387, 6.228, 13.645], [9.258, 5.622, 14.026], [7.516, 1.447, 18.28], [5.54, 1.367, 14.465], [5.456, 9.941, 12.664], [1.432, 5.46, 18.735], [3.902, 1.027, 17.289], [4.757, 3.476, 21.146], [2.045, 1.61, 15.514]]}, "structure_after_r2SCAN": {"cell_angstrom": [10.5, 10.5, 30.0], "elements": "Si Si O O Si O Si O O O O O Si O O O Si O O O O Si O O Si O O O O O Si O O O O O O Si O O Si O O O Si O O O O O O Si O Si O O O Si O Si Si O Si Si Si Si Si O Si O Si O O O O Hf O Hf O O Hf O O Hf Hf Hf O Hf Hf O Hf O O O O O O O O Hf Hf O O O Hf Hf O Hf O O O O O Hf O O Hf Hf O O O Hf O O O O O Hf O O O Hf Hf O O O O Hf Hf Hf O O O O Mo O O O O Dy O O O Mo O O Mo Mo O O O Mo Mo O O O Dy O O O O O O", "tags": "11101100101010010100111100111001100011101110011100100000011110100000011022212222111112112111122221212221221222112112221111211121112221221121212111111111111111111111111111111", "positions_angstrom": [[9.091, 8.623, 11.12], [8.818, 6.35, 12.814], [9.458, 7.758, 9.793], [8.092, 8.083, 7.579], [0.173, 2.818, 8.886], [4.491, 6.665, 15.964], [3.524, 4.917, 7.604], [3.116, 3.634, 6.66], [10.006, 9.936, 11.212], [4.098, 6.416, 5.113], [2.705, 3.305, 11.294], [0.769, 2.7, 5.684], [10.256, 1.008, 11.288], [2.774, 8.664, 6.083], [2.64, 6.227, 7.246], [7.576, 1.335, 9.56], [5.498, 5.743, 5.745], [10.234, 4.168, 9.753], [1.29, 6.825, 5.157], [4.812, 10.078, 5.677], [5.232, 9.863, 10.084], [3.478, 4.599, 10.724], [9.474, 7.771, 12.434], [3.805, 1.403, 12.701], [6.309, 0.128, 5.871], [5.06, 5.32, 7.251], [3.008, 0.826, 10.32], [3.054, 5.998, 11.5], [3.274, 4.581, 9.141], [6.863, 2.955, 7.314], [2.055, 2.389, 6.64], [5.056, 1.778, 8.965], [10.803, 9.216, 19.014], [10.346, 6.828, 7.498], [1.585, 2.335, 8.198], [8.13, 5.674, 8.592], [1.135, 1.344, 12.096], [7.611, 2.164, 10.959], [6.29, 1.888, 11.841], [6.619, 6.899, 5.689], [8.7, 4.792, 9.971], [10.399, 1.534, 9.784], [5.285, 7.592, 11.429], [3.594, 10.123, 8.112], [2.75, 7.057, 5.852], [7.384, 6.581, 13.5], [5.063, 4.829, 11.142], [7.511, 8.978, 11.078], [6.418, 1.572, 5.112], [9.166, 7.465, 5.257], [7.627, 3.649, 10.328], [3.431, 10.082, 6.505], [10.021, 4.987, 5.746], [7.791, 7.989, 5.972], [2.642, 0.963, 6.142], [6.151, 4.342, 5.138], [6.517, 0.387, 7.456], [5.364, 1.032, 12.858], [8.917, 1.768, 11.858], [4.236, 0.408, 9.359], [2.652, 1.72, 11.612], [9.66, 3.036, 7.667], [4.643, 6.212, 11.962], [9.029, 7.041, 8.418], [10.364, 6.546, 5.887], [6.956, 3.012, 5.681], [6.589, 1.735, 8.341], [8.534, 3.008, 5.284], [9.867, 3.431, 6.092], [8.751, 5.581, 11.388], [5.92, 9.07, 11.304], [7.341, 9.453, 5.418], [6.838, 7.426, 24.542], [9.23, 9.175, 22.535], [4.03, 0.425, 24.49], [6.408, 7.336, 19.063], [6.509, 2.176, 22.731], [10.647, 0.422, 23.02], [6.837, 0.426, 24.543], [3.981, 9.177, 22.533], [5.555, 9.62, 16.786], [3.801, 9.29, 15.648], [2.06, 2.617, 19.778], [1.174, 0.729, 19.327], [6.226, 3.971, 18.781], [7.982, 9.175, 24.12], [3.078, 0.324, 19.846], [7.149, 1.786, 20.719], [5.396, 7.426, 23.016], [10.182, 5.836, 18.777], [0.724, 3.938, 18.842], [7.018, 0.397, 16.446], [5.382, 0.532, 20.975], [6.509, 5.675, 22.73], [3.98, 2.177, 22.533], [1.588, 0.422, 24.546], [3.98, 5.679, 22.534], [10.444, 2.016, 18.237], [9.278, 3.927, 24.494], [9.099, 5.788, 20.427], [2.733, 5.673, 24.121], [6.837, 3.927, 24.544], [1.258, 9.174, 22.733], [4.208, 3.426, 18.32], [7.983, 5.675, 24.121], [2.733, 2.173, 24.121], [0.738, 3.238, 14.413], [7.982, 2.175, 24.121], [1.588, 3.924, 24.549], [4.028, 3.926, 24.489], [9.577, 10.382, 16.85], [5.462, 7.66, 20.819], [9.23, 2.177, 22.536], [3.636, 5.227, 17.143], [7.21, 8.541, 17.565], [4.03, 7.426, 24.492], [10.646, 7.423, 23.021], [5.397, 3.927, 23.016], [10.63, 0.386, 20.943], [10.438, 4.186, 20.707], [4.906, 8.876, 18.548], [1.147, 7.295, 19.04], [1.258, 5.674, 22.734], [8.116, 7.739, 20.11], [6.391, 8.469, 15.213], [10.494, 7.372, 20.872], [1.257, 2.174, 22.736], [4.081, 2.142, 20.085], [2.003, 2.987, 17.071], [8.139, 0.252, 19.878], [1.59, 7.423, 24.546], [2.734, 9.172, 24.12], [10.646, 3.923, 23.022], [8.053, 3.084, 19.538], [9.279, 7.426, 24.495], [9.279, 0.424, 24.493], [1.948, 5.483, 15.566], [4.096, 9.111, 20.404], [5.397, 0.427, 23.018], [9.376, 9.234, 20.438], [6.508, 9.176, 22.73], [5.2, 5.781, 18.29], [9.23, 5.678, 22.536], [2.647, 7.892, 20.092], [6.034, 6.686, 14.912], [7.33, 5.517, 19.502], [1.853, 0.19, 17.332], [6.005, 1.833, 19.036], [4.343, 3.739, 15.747], [10.968, 1.501, 15.885], [8.561, 9.72, 14.366], [10.195, 4.279, 16.682], [7.188, 3.729, 14.124], [8.509, 9.15, 15.963], [1.744, 7.826, 17.084], [9.403, 7.695, 15.958], [2.121, 9.317, 16.189], [3.531, 2.271, 16.38], [6.911, 3.152, 16.901], [6.937, 5.762, 16.004], [1.038, 9.742, 14.921], [7.133, 2.463, 15.224], [10.9, 4.776, 15.149], [8.836, 2.016, 15.381], [4.857, 6.042, 13.537], [9.834, 5.614, 13.886], [8.258, 1.416, 17.934], [5.778, 1.428, 14.39], [5.602, 9.948, 12.644], [2.15, 5.44, 18.488], [4.495, 0.956, 17.098], [5.538, 3.521, 20.793], [2.689, 1.44, 15.105]]}, "notes_on_the_results": {"known_limit": "Where our DFT code holds a lanthanide's 4f shell in the core, it uses pslibrary's PAW files with an added f projector. That projector was set by agreement with VASP, so a repeat in VASP isn't wholly independent. "}, "run_times": ["melt and quench of 2 cells with the learned potential PET-MAD, 64 runs (173 atoms): 3,286 to 8,444 s each on 4 vCPUs (AMD EPYC, Intel Xeon).", "r²SCAN relaxation in our DFT code, 126 runs (173 atoms): 131 to 970 s each on 16 vCPUs (AMD EPYC, Intel Xeon).", "HSE06 single point in our DFT code, 4 runs (173 atoms): 811 to 1,374 s each on 16 vCPUs (AMD EPYC, Intel Xeon)."]}